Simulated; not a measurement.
{"subject": "a clean grain boundary", "material": "Mo (bcc)", "boundary": "Σ7 (321)[-111] symmetric tilt boundary", "method": "Plane-wave PAW DFT in our DFT code, at 0 K, without vibrations or spin–orbit coupling. The cell is a periodic bicrystal of 30 atoms, with two equivalent boundaries about 13 Å apart. r²SCAN relaxed its atoms (to 0.01 eV/Å, from a shaken start in place of the program's test for saddles) and its third vector, with the other two held at r²SCAN's bulk lattice. The boundary's energy is the bicrystal's excess over the perfect crystal, on the same k-points in the plane. The work of separation is the energy to part one boundary into two faces in the same repeat, so it has no plastic work and no larger reconstruction. The faces are as the cut leaves them, and may keep part of the boundary. r²SCAN relaxed the faces on a coarser mesh, and their energy is on the bicrystal's. The values in PBEsol and RPBE are single points on r²SCAN's structures, scaled evenly to each method's own bulk volume. The bicrystal's mesh has 172 k-points, a Gaussian smearing of 0.15 eV is extrapolated to none, and the smooth cutoff's middle is 450 eV in r²SCAN, 450 eV in PBEsol and 450 eV in RPBE. The search for lower electronic states was on for these energies.", "search": "Potentials only proposed the structures. 2,444 trials, many with annealing, varied the grains' slide and the boundary's number of atoms, in repeats of up to 5 coincidence cells. Most ran on the learned potential NEP89, and the learned potential PET-MAD ranked the best. The first two searches, which were independent, ended on the same energy. r²SCAN relaxed 2 candidates, and this is the lowest that ended soundly, or the simplest within 0.003 J/m² plus 0.7% of it. The cut is the weakest that the potential found among 16 flat and wavy ones.", "lab_check": "This sort missed its lab check, of clean boundaries in metals. The median of three of our higher-energy boundaries stood for a polycrystal. The energies were measured hot, and ours are at 0 K. Works of separation are unchecked.", "our_tests": "These are of samples from all our crystals. Of 62 boundaries searched again, about three times as long and from other seeds, 4 fell by 3 to 5% in energy and no other by over 1%. In 30, grains 1.7 times as thick changed the energy by 1.3% on average (at most 6.5%), and the excess volume by 0.03 Å (10% of its mean). Relaxing 13 again, with no symmetry and the program's own tolerances and test for saddles, left 12 within 0.5%, while one grain of the other transformed. On six, VASP's r²SCAN was within 3% of our DFT code's in the work of separation, and in the energy within 4%, or 0.003 J/m² for a twin of 0.02.", "geometry": {"relation": "The upper grain is the lower one turned by 180° about the boundary's normal.", "disorientation_deg": 38.2, "lower_grain's_directions": {"x": "[-111]", "y": "[1-45]"}, "r²SCAN_lattice_constants_A": [3.151, 3.151, 3.151], "in_series": ["symmetric tilt about [-111], at 38.2° (the tilt angle, which is 0° on (110))", "symmetric tilt about [11-2], at 135.6° (the tilt angle, which is 0° on (1-10))"]}, "boundary_energy_J_m2": {"r²SCAN": 1.988, "PBEsol": 1.946, "RPBE": 1.777}, "work_of_separation_J_m2": {"r²SCAN": 4.53, "PBEsol": 4.79, "RPBE": 3.9}, "agreement": "The methods agree on the sign of the boundary's energy, and span 11% of r²SCAN's value. The methods agree on the sign of the work of separation, and span 20% of r²SCAN's value.", "r²SCAN_form": {"about": "A bond joins atoms within 3.8 Å. An atom is disturbed if its nearest shells, of twelve or more atoms, lie, as a root mean square, over a tenth of the shortest bond from their places in either grain. A hole's radius is the distance from its middle to the nearest nucleus. Counts are for one boundary.", "excess_volume_A3_per_A2": 0.24, "repeat_in_coincidence_cells": 1, "repeat's_area_A2": 18.6, "the_boundary's_plane_is": "no mirror or glide plane", "disturbed_atoms_per_nm2": 32.3, "net_bonds_missing_per_nm2": 10.8, "bonds_cut_in_separation_per_nm2": 53.8, "shortest_distances_A": {"bicrystal": {"Mo–Mo": 2.5}, "bulk": {"Mo–Mo": 2.73}}, "roomiest_hole's_radius_A": {"bicrystal": 2.08, "bulk": 1.76}}, "r²SCAN_sites": {"about": "The 7 most disturbed of the boundary's unlike sites, and then the bulk's.", "columns": ["element", "height_over_the_boundary_A", "in_each_repeat", "bonds", "shortest_bond_A", "mean_bond_A", "voronoi_volume_A3", "bader_charge_e"], "rows": [["Mo", 0.54, 1, 12, 2.5, 2.83, 15.5, -0.1], ["Mo", 0.94, 1, 15, 2.72, 3.09, 18.0, 0.05], ["Mo", -0.75, 1, 13, 2.69, 2.92, 16.4, -0.03], ["Mo", -1.78, 1, 13, 2.5, 2.9, 15.7, -0.06], ["Mo", 2.04, 1, 13, 2.64, 2.88, 15.7, 0.0], ["Mo", -2.34, 1, 14, 2.65, 3.01, 17.1, 0.03], ["Mo", 2.9, 1, 14, 2.57, 2.91, 15.5, 0.01], ["Mo", "bulk", null, 14, 2.73, 2.91, 15.6, 0.0]]}, "r²SCAN_other_forms": [{"repeat_in_coincidence_cells": 2, "boundary_energy_J_m2": 2.078, "excess_volume_A3_per_A2": 0.23}], "r²SCAN_structure": {"about": "The relaxed bicrystal, in Cartesian Å. One boundary lies at z = 12.87, and the other at about 0.", "cell": [[2.729, 0.0, 0.0], [-0.91, 6.806, 0.0], [0.0, 0.0, 25.746]], "atoms": ["Mo 1.83 1.16 0.54", "Mo 0.86 3.67 0.94", "Mo -0.01 6.00 2.04", "Mo -0.02 1.69 2.90", "Mo 1.81 4.08 3.64", "Mo 0.88 6.52 4.54", "Mo 0.89 2.15 5.37", "Mo -0.01 4.57 6.19", "Mo -0.01 0.21 7.05", "Mo 1.80 2.63 7.92", "Mo 0.90 5.04 8.70", "Mo 0.91 0.71 9.57", "Mo 0.01 3.08 10.53", "Mo 1.78 5.49 11.09", "Mo 1.86 1.11 12.13", "Mo -0.02 5.65 13.41", "Mo 0.96 3.13 13.82", "Mo 1.83 0.81 14.92", "Mo 1.84 5.11 15.77", "Mo 0.01 2.73 16.51", "Mo 0.93 0.29 17.41", "Mo 0.93 4.66 18.25", "Mo 1.83 2.24 19.06", "Mo 1.83 6.60 19.92", "Mo 0.01 4.17 20.79", "Mo 0.92 1.76 21.57", "Mo 0.91 6.10 22.44", "Mo 1.81 3.72 23.41", "Mo 0.04 1.31 23.96", "Mo -0.04 5.70 25.00"]}, "run_times": ["search for the boundary's low forms, on the learned potential NEP89 (in LAMMPS) and the learned potential PET-MAD, 2 runs: 448 to 449 s each on 16 vCPUs (AMD EPYC).", "r²SCAN relaxation of the bulk, in our DFT code (1 atoms): 12 s on 16 vCPUs (AMD EPYC).", "r²SCAN relaxation of one form of the boundary, with single points of it and of the perfect crystal, in our DFT code (30 atoms): 175 s on 8 vCPUs (AMD EPYC).", "r²SCAN relaxation of one form of the boundary, with single points of it and of the perfect crystal, in our DFT code (60 atoms): 163 s on 16 vCPUs (AMD EPYC).", "search for the boundary's lowest vacancy and self-interstitial, on the search's potentials (150 atoms): 115 s on 16 vCPUs (AMD EPYC).", "r²SCAN relaxation of the boundary's supercell, in our DFT code, 2 runs (150 atoms): 138 to 203 s each on 16 vCPUs (AMD EPYC).", "search for the weakest cut, on the learned potential PET-MAD (30 atoms): 37 s on 16 vCPUs (AMD EPYC).", "r²SCAN relaxation and single point of the cleaved cell, in our DFT code (30 atoms): 233 s on 16 vCPUs (AMD EPYC).", "r²SCAN single points of the bicrystal and the perfect crystal, in our DFT code, 2 runs (30 to 60 atoms): 158 to 553 s each on 16 vCPUs (AMD EPYC).", "PBEsol relaxation of the bulk, in our DFT code (1 atoms): 13 s on 16 vCPUs (AMD EPYC).", "PBEsol single points of the bicrystal and the perfect crystal, in our DFT code (30 atoms): 154 s on 8 vCPUs (AMD EPYC).", "PBEsol single point of the cleaved cell, in our DFT code (30 atoms): 128 s on 16 vCPUs (AMD EPYC).", "RPBE relaxation of the bulk, in our DFT code (1 atoms): 13 s on 16 vCPUs (AMD EPYC).", "RPBE single points of the bicrystal and the perfect crystal, in our DFT code (30 atoms): 171 s on 8 vCPUs (AMD EPYC).", "RPBE single point of the cleaved cell, in our DFT code (30 atoms): 104 s on 16 vCPUs (AMD EPYC)."]}